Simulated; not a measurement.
{"formula": "Ga2CrVO6", "space_group": "R3", "property": "surface energy and band edges", "of": {"face": "(1 0 -1 4)", "terminations": ["half a plane of O, with 2 O at 0.83 Å and 2 Ga at 1.17 Å beneath it as cut", "half a plane of O, with 2 O at 0.81 Å and CrV at 1.06 Å beneath it as cut"]}, "method": {"name": "r²SCAN+U (U = 1 eV on Cr and 1 eV on V) on a slab", "program": "dft"}, "notes": ["The cut leaves half of one plane on each side, and a face that ends in a whole plane can have very different values.", "The cut breaks 10.8 Ga–O (1.91 to 2.12 Å), 8.1 Cr–O (1.99 to 2.00 Å) and 2.7 V–O (2.05 Å) bonds per nm², for the two new faces together.", "The slab's two sides differ, so its energy and stress are their means, and any pair of numbers is in the order of the terminations.", "With a U, the d or f electrons at a face may have several states, and no other was sought.", "The slab is bare and stoichiometric. A learned potential (PET-OMat) chose its cut.", "The remaining notes are on the crystal's structure and ground state.", "In our tests on oxides, the gap in r²SCAN with a U missed measured ones by 0.5 eV on average, and was about as often too wide as too narrow.", "r²SCAN+U can choose the wrong magnetic order, or give one to a crystal that really has none."], "caution": "Some of these results are doubtful; see the notes after them.", "structure": {"cell": {"a": 5.021, "c": 13.543}, "sites": [["Ga", "3a", 0, 0, 0], ["Ga", "3a", 0, 0, 0.4977], ["Cr", "3a", 0, 0, 0.7038], ["V", "3a", 0, 0, 0.2074], ["O", "9b", 0.0012, 0.3055, 0.1064], ["O", "9b", 0.0053, 0.7001, 0.6073]], "relaxed_in": "r²SCAN+U (U = 1 eV on Cr and 1 eV on V)", "starting_structure": "a calculated one from the Alexandria database", "slab": {"atoms": 60, "thickness_A": 16.0, "surface_cell": {"a": 5.02, "b": 7.35, "gamma": 90.0}}}, "values": {"mean_surface_energy_J_per_m2": null, "ionisation_energy_eV": null, "electron_affinity_eV": null}, "ground_state": {"method": "r²SCAN+U", "program": "dft", "energy_above_hull_meV_per_atom": 33, "magnetic_order": "ferromagnetic"}, "notes_on_the_results": {"notes": ["Those differ slightly, which adds to the error of any difference between the runs, and can by itself fail a check.", "As cut, the slab has an electric field inside, from a polar cut or from charge that passes between its sides, and it wasn't relaxed. Another termination of this face needn't have one. Such a field tilts a slab's levels, and makes its energy depend on its thickness. So its figures are unreliable, and none is given as a value."], "on_the_method": {"known_error": "None applies, since it gives no value."}}, "run_times": {"this_property": ["The learned potential PET-OMat, first guess at the structure, which DFT may not use (10 atoms): 11 s on 4 vCPUs (Intel Xeon).", "The learned potential PET-OMat, screening and relaxations of candidate slabs, 5 runs (at most 96 atoms): from 35 s (1 face) to 2.6 min (14 faces) on 16 vCPUs, summing to 8.1 min.", "r²SCAN+U single point, 19 runs (spin-polarised): from 47 s (50 atoms, 9 k-points, cell with vacuum) to 45 min (50 atoms, 121 k-points, cell with vacuum) on 16 vCPUs, summing to 2.3 h.", "r²SCAN+U single point, 5 runs (10 atoms, spin-polarised): from 28 s (108 k-points) to 49 s (112 k-points) on 4 vCPUs (Intel Xeon), summing to 3.2 min.", "r²SCAN+U single point (50 atoms, 121 k-points, spin-polarised, cell with vacuum): 1.7 h on 32 vCPUs (Intel Xeon).", "r²SCAN+U relaxation in a fixed cell, 7 runs (spin-polarised): from 17 s (10 atoms, 96 k-points, 5 steps) to 3.1 min (50 atoms, 9 k-points, cell with vacuum, 8 steps) on 16 vCPUs, summing to 10 min.", "r²SCAN+U single point with band energies (70 atoms, 24 k-points, bands at 29 k-points, spin-polarised, cell with vacuum): 6.0 min on 16 vCPUs (Intel Xeon).", "r²SCAN+U single point with band energies (10 atoms, 4×4×4 k-mesh, bands at 1 k-point, spin-polarised): 19 s on 4 vCPUs (Intel Xeon).", "HSE06 single point with band energies (10 atoms, 4×4×4 k-mesh, bands at 1 k-point, spin-polarised): 35 s on 16 vCPUs (AMD EPYC).", "HSE06 single point (50 atoms, 9 k-points, spin-polarised, cell with vacuum): 1.8 h on 16 vCPUs (Intel Xeon).", "Together these used 126 vCPU-hours.", "These runs were for 6 cuts of its faces together."]}}